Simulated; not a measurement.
{"formula": "Sc12Ni6Sn", "space_group": "Im-3", "property": "magnetic moments under pressure", "method": {"name": "r²SCAN, from cells of slightly less and more volume with the shape and atoms relaxed, at 0 K", "program": "dft", "known_error": "In our tests of r²SCAN on three strongly magnetic metals, the net moment's fall with pressure was within 12% of the measured one in two of them, but three times too small in YFe₂, and in 29 crystals whose d ln m/d ln V was 1 or more, another meta-GGA found no magnetic order in half, and typically differed by a factor of two in the rest."}, "notes": ["The values leave out spin–orbit coupling."], "caution": "Some of these results are doubtful; see the notes after them.", "values": {"log_moment_slope_with_log_volume": 0.94, "hydrostatic_bulk_modulus_GPa": 81.5}, "structure": {"cell": {"a": 9.019}, "sites": [["Sc", "24g", 0, 0.1895, 0.2996], ["Ni", "12e", 0.1299, 0, 0.5], ["Sn", "2a", 0, 0, 0]], "relaxed_in": "r²SCAN", "starting_structure": "a calculated one from the Alexandria database"}, "ground_state": {"method": "r²SCAN", "program": "dft", "energy_above_hull_meV_per_atom": 10, "magnetic_order": "ferromagnetic", "kind_of_order_is_decided_in_this_method": false}, "notes_on_the_results": {"notes": ["With 2% less and more volume (steps of 0.02 in ln V), and the shape and atoms relaxed, in the same magnetic order, the pressure changes by +1.70 and −1.56 GPa, which is a bulk modulus of 81.5 GPa.", "The integral of the spin density's size, which is 0.08 μB per atom, changes by −1.81% when squeezed and by +1.95% when stretched, so d ln m/d ln V is 0.94. The net moment changes by −0.032 and +0.034 μB per formula unit.", "Its elastic constants didn't settle whether the structure is mechanically stable, and these results are for it with its symmetry kept.", "The remaining notes are on the crystal's structure and ground state.", "The magnetic order is undecided, since the lowest states are too close to rank with confidence. DFT often gives a metal weak moments that the real one lacks, so this one's may not be real."]}, "run_times": {"this_property": ["r²SCAN relaxation in a fixed cell, 3 runs (19 atoms, 256 k-points, spin-polarised): from 32 s (2 steps) to 87 s (5 steps) on 16 vCPUs, summing to 2.9 min."]}}